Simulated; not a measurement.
{"formula": "SnS", "space_group": "Cmcm", "property": "surface energy and band edges", "of": {"face": "(1 3 1)", "termination": "Sn, with S at 0.19 Å beneath it as cut"}, "method": {"name": "r²SCAN+rVV10 on a slab, with HSE06 for the band edges that are marked so", "program": "dft", "known_error": "In our tests on ten faces, ionisation energies were on average 0.4 eV off in HSE06 and 0.8 in r²SCAN, and up to 1.1 and 1.7 too low (MgO), and seven faces' affinities 0.3 and 0.4 eV off on average, and up to 0.9 and 1.2; the surface energy is untested."}, "notes": ["Layers, chains or molecules can stay where the learned potential left them, with forces under the limit, so the outer atoms' moves are unsure.", "The cut breaks 9.7 Sn–S (2.89 Å) bonds per nm², for the two new faces together.", "The slab is bare and stoichiometric. A learned potential (PET-OMat) chose its cut and starting positions, from which r²SCAN+rVV10 relaxed it, with its middle held. A reconstruction may have been missed.", "The values leave out spin–orbit coupling.", "The remaining notes are on the crystal's structure and ground state.", "A real form can lie above another if it is made at high pressure or temperature. DFT can also misrank two forms, as r²SCAN puts rutile above anatase, and hcp Co above bcc."], "caution": "Some of these results are doubtful; see the notes after them.", "structure": {"cell": {"a": 4.062, "b": 11.565, "c": 4.063}, "sites": [["Sn", "4c", 0, 0.1251, 0.25], ["S", "4c", 0, 0.3476, 0.25]], "relaxed_in": "r²SCAN+rVV10", "starting_structure": "a measured one from the Crystallography Open Database", "slab": {"atoms": 40, "thickness_A": 23.0, "surface_cell": {"a": 5.75, "b": 7.35, "gamma": 101.3}}}, "values": {"surface_energy_J_per_m2": 0.36, "ionisation_energy_eV": 4.46, "electron_affinity_eV": 4.16, "ionisation_energy_hse06_eV": 4.54, "electron_affinity_hse06_eV": 3.97, "gap_at_face_eV": 0.3, "tensile_surface_stress_averaged_over_directions_N_per_m": -0.6, "outer_atoms_move_out_from_slab_middle_A": {"Sn": -0.14}}, "measured": ["Measured on SnS (Pnma): electron affinity 3.65 eV (single crystal, 300 K, XPS and IPES).", "Measured on SnS (Pnma): ionisation energy 4.71 eV (single crystal, 300 K, XPS)."], "ground_state": {"method": "r²SCAN+rVV10", "program": "dft", "energy_above_hull_meV_per_atom": 23, "magnetic_order": "none"}, "notes_on_the_results": {"notes": ["The surface stress isn't converged with thickness: a thinner slab gives -0.3 N/m.", "The remaining notes are on the crystal's structure and ground state.", "The crystal lies 23 meV per atom above another structure of this formula, a measured one (COD 8104281) in space group Pnma.", "In r²SCAN+rVV10, a gap as narrow as this crystal's is often half the real one, or less."]}, "run_times": {"this_property": ["The learned potential PET-OMat, first guess at the structure, which DFT may not use (4 atoms): 11 s on 4 vCPUs (AMD EPYC).", "The learned potential PET-OMat, screening and relaxations of candidate slabs, 3 runs (at most 128 atoms): from 38 s (1 face) to 83 s (13 faces) on 16 vCPUs (AMD EPYC), summing to 2.7 min.", "r²SCAN+rVV10 relaxation in a fixed cell, 6 runs (cell with vacuum): from 8 s (12 atoms, 36 k-points, 4 steps) to 47 s (40 atoms, 12 k-points, 9 steps) on 16 vCPUs (AMD EPYC), summing to 2.3 min.", "r²SCAN+rVV10 single point, 6 runs: from 8 s (4 atoms, 294 k-points) to 20 s (16 atoms, 49 k-points, cell with vacuum) on 4 vCPUs (AMD EPYC), summing to 72 s.", "r²SCAN+rVV10 single point, 6 runs (cell with vacuum): from 7 s (24 atoms, 9 k-points) to 21 s (40 atoms, 20 k-points) on 16 vCPUs (AMD EPYC), summing to 86 s.", "r²SCAN+rVV10 single point with band energies, 3 runs (cell with vacuum): from 15 s (16 atoms, 49 k-points, bands at 39 k-points) to 41 s (32 atoms, 25 k-points, bands at 29 k-points) on 16 vCPUs (AMD EPYC), summing to 95 s.", "r²SCAN+rVV10 single point with band energies (4 atoms, 300 k-points, bands at 1 k-point): 9 s on 4 vCPUs (AMD EPYC).", "HSE06 single point with band energies (4 atoms, 300 k-points, bands at 5 k-points): 12 s on 16 vCPUs (AMD EPYC).", "HSE06 single point, 3 runs (cell with vacuum): from 45 s (12 atoms, 16 k-points) to 6.1 min (24 atoms, 9 k-points) on 16 vCPUs (AMD EPYC), summing to 13 min.", "Together these used 5.7 vCPU-hours.", "These runs were for 3 cuts of its faces together."]}}